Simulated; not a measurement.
{"step": "cyclo[CH2CH2CH2CH2CHCH]* → cyclo[CH2CH2CH2CHCHCH]* + H*", "face": "Cu(111)", "about": "Part of a network of reactions for the thermal atomic layer deposition of Cu on itself. The slab was cut from the crystal at rev-vdW-DF2's lattice (a = 3.608 Å), and is 6.2 Å thick, with its lowest 50% of atoms held. In rev-vdW-DF2's tests of this slab with Cl, CO and an adatom, a finer k-mesh than the energies' moved an energy of adsorption by up to 0.02 eV (1.4%), a wider cell (where the site was the same) by 0.03 eV (2.2%), and more held layers by 0.04 eV (3.0%), where the percentages are of those energies' mean size.", "method": "Plane-wave PAW DFT in our DFT code. rev-vdW-DF2 made the structures and vibrations, from starts that learned potentials proposed, and r²SCAN+rVV10, optB88-vdW and RPBE are single points on those structures. optB88-vdW is close kin to rev-vdW-DF2, so their agreement shows little, and RPBE has no dispersion, so it binds large fragments too weakly. A star marks what is adsorbed. Each fragment is alone in its cell on a clean face, where a film that grows is crowded and rough. Energies are electronic, with no zero-point energy unless they say so. The slab is Cu64, with its lowest 32 atoms held, in a cell of 0.90 nm² by 25 Å, with a dipole correction. Its k-mesh is 2×2 shifted for structures and 4×4 shifted for energies, which are extrapolated from a Gaussian smearing of 0.2 eV. Each energy had a search for lower electronic states. rev-vdW-DF2's also tested for a magnet, and the other methods have spin only where it found one. Wavenumbers are with the slab held still, so by the reduced mass the stretch of a bond to one of its atoms is too low, by up to about half where that atom is much the lighter. Reactants and products are each at their lowest found, and apart, from runs that aren't among those timed here. Free molecules and solids were relaxed in rev-vdW-DF2 too, in cells and meshes of their own, and each method has one cutoff for them and the slab. Atoms count as bonded within 1.22 times the sum of their covalent radii plus 0.1 Å, and hollows of different stacking aren't told apart.", "search": "The learned potential PET-MAD began 18 scans and 40 guesses with the bonds half made, and refined the lowest, which it also tried at 24 other places. Another learned potential climbed from 32 copies of the lowest tops. DFT tried 3 of the lowest paths, and a lower one may exist. Moves between sites and conformers are taken to be faster than the step. One calculator jumped between all these structures, which is the likely cause of any warning on its trajectory's energy.", "known_errors": ["Against 15 barriers of small molecules on Ru, Rh, Ir and NiAl, derived from measurements (three are those of functionals that match molecular beams, one of them RPBE), the mean absolute error was 0.41 eV (46% of the mean size) in rev-vdW-DF2, 0.50 (55%) in r²SCAN+rVV10, 0.35 (39%) in optB88-vdW and 0.16 (18%) in RPBE. On average rev-vdW-DF2 put the 7 from the gas 0.56 eV (77%) too low, the 5 splittings on the surface 0.29 eV (31%) too low and the 3 recombinations 0.28 eV (22%) too high. In rev-vdW-DF2, 29 differences between them of over 0.2 eV (0.87 on average) were 58% off, and 86% had the right sign. So rev-vdW-DF2 missed our pass mark (0.2 eV and 25%, with differences under 50% off and 85% right in sign). RPBE met it. Trends between faces are barely tested. No measured case had a halogen, a precursor or a large ligand, or was on Mo or a silicide.", "A random 162 steps were searched again on PET-MAD alone, about three times as hard and from another seed. In rev-vdW-DF2 its top was over 0.1 eV lower (about 14% of a typical barrier) in 24, and that much higher in 11. Only 10 of the lower ones were converged saddles that lead to the products, and those were at most 0.5 eV lower.", "As a test of the program alone, VASP made r²SCAN+rVV10 single points on the same structures for 1099 steps of smaller fragments without spin. Its barriers differed from our DFT code's by a mean 0.004 eV (0.6% of their mean size), and by at most 0.03."], "outcome": "The top is a saddle that was converged on DFT's forces, with a negative curvature along its mode. DFT relaxations from its two sides gave the structures before and after it. Those could stop at 0.05 eV/Å, so either may be a shelf and no true minimum.", "top_above_the_reactants_eV": {"rev-vdW-DF2": 1.05, "r²SCAN+rVV10": 0.93, "optB88-vdW": 1.18, "RPBE": 1.45, "range": "0.52 eV, 45% of their mean size (0.25 eV without RPBE)"}, "top_above_the_free_molecule_eV": {"rev-vdW-DF2": 0.44, "r²SCAN+rVV10": 0.1, "optB88-vdW": 0.47, "RPBE": 1.87, "range": "1.77 eV, 246% of their mean size (0.37 eV without RPBE)", "signs": "agree"}, "reaction_energy_eV": {"rev-vdW-DF2": 0.53, "r²SCAN+rVV10": 0.32, "optB88-vdW": 0.65, "RPBE": 0.94, "range": "0.62 eV, 102% of their mean size (0.33 eV without RPBE)", "signs": "agree"}, "rates": {"about": "By transition-state theory, at kT/h over the highest in free energy of the top and the two sides, with no tunnelling, diffusion or count of equivalent paths. Where two fragments meet, a constant is per site, and is to be multiplied by both coverages. The adsorbate's atoms vibrate harmonically on a rigid slab, with imaginary modes and those under 50 cm⁻¹ raised to that, which understates the entropy of what is loosely bound.", "°C": [200, 300, 400], "forward": {"rev-vdW-DF2_zero_point_change_to_the_top_eV": -0.2, "rev-vdW-DF2_prefactor_over_the_top_at_300_°C_per_s": "1.0e+12", "log10_rate_constant_per_s": {"rev-vdW-DF2": [2.8, 4.5, 5.7], "r²SCAN+rVV10": [4.1, 5.6, 6.6], "optB88-vdW": [1.4, 3.3, 4.7], "RPBE": [-1.4, 1.0, 2.7], "range": [5.5, 4.6, 3.9], "range_without_RPBE": [2.7, 2.3, 1.9]}}, "backward": {"rev-vdW-DF2_zero_point_change_to_the_top_eV": -0.04, "rev-vdW-DF2_prefactor_over_the_top_at_300_°C_per_s": "1.2e+13", "log10_rate_constant_per_s": {"rev-vdW-DF2": [7.9, 8.8, 9.5], "r²SCAN+rVV10": [6.9, 8.0, 8.8], "optB88-vdW": [7.7, 8.7, 9.4], "RPBE": [8.0, 8.9, 9.6], "range": [1.1, 0.9, 0.8], "range_without_RPBE": [1.0, 0.8, 0.7]}}, "from_the_gas": {"about": "Of an ideal gas that is trapped at every collision, and then either leaves or takes this step, on 15 sites a nm².", "collisions_per_site_and_s_at_10_Pa": [8900.0, 8100.0, 7500.0], "log10_chance_per_collision": {"rev-vdW-DF2": [-7.2, -6.5, -6.0], "r²SCAN+rVV10": [-3.6, -3.5, -3.5], "optB88-vdW": [-7.5, -6.8, -6.2], "RPBE": [-22.4, -19.0, -16.7], "range": [18.8, 15.5, 13.2], "range_without_RPBE": [3.9, 3.3, 2.7]}}}, "in_rev-vdW-DF2": {"apart": {"cyclo[CH2CH2CH2CH2CHCH]*": "no bond to the slab", "cyclo[CH2CH2CH2CHCHCH]*": "C to 1 Cu (×2)", "H*": "H to 3 Cu"}, "along_the_path": {"before": {"eV_against_the_top_on_the_structures_mesh": -1.02, "parting_C14–H15_Å": 1.11, "bonded": "no bond to the slab"}, "top": {"eV_against_the_top_on_the_structures_mesh": 0.0, "parting_C14–H15_Å": 1.69, "bonded": "C to 1 Cu (×2); H to 2 Cu"}, "after": {"eV_against_the_top_on_the_structures_mesh": -0.35, "parting_C14–H15_Å": 2.62, "bonded": "C to 1 Cu (×3); H to 3 Cu"}}, "at_the_top": {"bonds_to_the_slab_Å": {"C3–Cu(s)": [2.18], "C14–Cu(s)": [2.34], "H15–Cu(s)": [1.64, 1.85]}, "own_bonds_Å": {"C1–C3": 1.42, "C3–C5": 1.51, "C5–C8": 1.53, "C8–C11": 1.53, "C1–C14": 1.44, "C11–C14": 1.52}, "bader_charge_e": -0.22, "bader_charges_e": {"C1": -0.1, "C3": -0.12, "C5": 0.05, "C8": 0.03, "C11": 0.05, "C14": -0.09}, "work_function_eV": {"clean": 5.02, "with_it": 3.93}, "d_band_centre_of_the_bonded_atoms_when_clean_eV": -2.44, "largest_move_of_a_slab_atom_Å": 0.17, "wavenumbers_cm-1": "920i 54 67 78 134 167 198 292 310 381 444 501 550 676 729 808 815 865 891 907 953 1002 1015 1050 1081 1103 1123 1187 1227 1278 1299 1313 1334 1361 1392 1398 1408 1426 1431 2745 2870 2894 2941 2946 2952 2969 3024 3034", "structure_Å": "C1 0.00 0.00 2.21; H2 -0.06 1.09 2.09; C3 1.28 -0.59 2.34; H4 2.11 0.11 2.47; C5 1.40 -1.90 3.08; H6 1.61 -1.65 4.14; H7 2.27 -2.48 2.73; C8 0.14 -2.76 3.02; H9 0.06 -3.21 2.00; H10 0.22 -3.61 3.71; C11 -1.13 -1.96 3.30; H12 -1.14 -1.64 4.36; H13 -2.02 -2.60 3.16; C14 -1.23 -0.70 2.46; H15 -2.06 -1.44 1.19; H16 -2.09 -0.05 2.67; Cu(s) 1.47 -0.66 0.17; Cu(s) -1.12 -0.63 0.12; Cu(s) -2.40 -2.84 0.02"}}, "notes": ["In RPBE the reactant lies above the free molecule at this structure, so that method's rates here mean little.", "No barrier was sought between the gas and its adsorbed state."], "run_times": ["a search for a fragment's poses with the learned potential PET-MAD (80 atoms): 540 s on 16 vCPUs (AMD EPYC).", "a search for a step's saddles with the learned potential PET-MAD (80 atoms): 879 s on 16 vCPUs (AMD EPYC).", "rev-vdW-DF2 search for a saddle and its ends in our DFT code, with the learned potential PET-MAD choosing the steps (80 atoms): 1,515 s on 16 vCPUs (Intel Xeon).", "rev-vdW-DF2 relaxation of a slab in our DFT code (64 atoms): 33 s on 16 vCPUs (AMD EPYC).", "rev-vdW-DF2 single point on a slab in our DFT code, with a search for lower electronic states, 3 runs (64 to 80 atoms): 22 to 346 s each on 16 vCPUs (AMD EPYC).", "r²SCAN+rVV10 single point on a slab in our DFT code, with a search for lower electronic states, 2 runs (64 to 80 atoms): 210 to 559 s each on 16 vCPUs (AMD EPYC).", "optB88-vdW single point on a slab in our DFT code, with a search for lower electronic states, 2 runs (64 to 80 atoms): 73 to 101 s each on 16 vCPUs (Intel Xeon).", "RPBE single point on a slab in our DFT code, with a search for lower electronic states, 2 runs (64 to 80 atoms): 50 to 61 s each on 16 vCPUs (AMD EPYC).", "searches for saddles and their ends with a learned potential, and not DFT (80 atoms): 15 s on one shared H100.", "rev-vdW-DF2 force constants of an adsorbate by finite differences in our DFT code, 3 runs (80 atoms): 464 to 676 s each on 16 vCPUs (AMD EPYC)."]}